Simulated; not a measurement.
{"formula": "Li2CdMnF6", "space_group": "R3", "property": "Bader charges", "method": {"name": "r²SCAN+U (U = 1.7 eV on Mn), with Bader's analysis of the density", "program": "our DFT code", "known_error": "In our tests on over 100 crystals, our DFT code's and VASP's mean charges of an element differed by 0.01 e in the median, and by about 0.3 e at most, in perchlorates, where our DFT code's match a calculation with all the electrons."}, "notes": ["A Bader charge is not an oxidation state: in a salt it's usually smaller, and in an alloy it also counts how the atoms share the space.", "Our own script averages the atoms' charges, and gives any maximum of the density on a bond between two like atoms of a non-metal or metalloid to those atoms.", "The remaining notes are on the crystal's structure and ground state.", "In our tests on five chlorides and bromides, the gap in r²SCAN with a U was up to 1.5 eV too narrow. We have tested no fluoride, whose gap may be several eV too narrow.", "r²SCAN+U can choose the wrong magnetic order, or give one to a crystal that really has none."], "caution": "The crystal's structure or ground state is in some doubt; see the notes after the results.", "structure": {"cell": {"a": 5.286, "c": 14.02}, "sites": [["Li", "3a", 0, 0, 0], ["Li", "3a", 0, 0, 0.497], ["Cd", "3a", 0, 0, 0.2147], ["Mn", "3a", 0, 0, 0.7098], ["F", "9b", 0.0108, 0.6402, 0.7667], ["F", "9b", 0.0165, 0.3948, 0.2696]], "relaxed_in": "r²SCAN+U (U = 1.7 eV on Mn)", "starting_structure": "a calculated one from the Alexandria database"}, "values": {"mean_charges_e": {"Li": 0.92, "Cd": 1.5, "Mn": 1.65, "F": -0.83}, "mean_basin_volumes_Å3": {"Li": 2.9, "Cd": 14.3, "Mn": 10.4, "F": 13.8}}, "ground_state": {"method": "r²SCAN+U", "program": "our DFT code", "energy_above_hull_meV_per_atom": 34, "magnetic_order": "ferromagnetic", "kind_of_order_is_decided_in_this_method": false}, "notes_on_the_results": {"notes": ["The remaining notes are on the crystal's structure and ground state.", "The magnetic order is undecided, since the lowest states are too close to rank with confidence.", "The gap depends on the order: in r²SCAN+U and on the same k-points, another state, with opposed spins and no net moment, has a gap that is 0.18 eV wider."]}, "run_times": {"this_property": ["Our DFT code, r²SCAN+U single point with Bader charges (10 atoms, 392 k-points, spin-polarised): 24 s on 16 vCPUs (Intel Xeon)."]}}